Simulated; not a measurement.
{"material": "Fm-3m LaBi(100) on Im-3m Fe(100)", "family": "joints between two conductors", "design": {"substrate": "Fe", "film": "LaBi", "fit": 1}, "method": "One abrupt interface between two stoichiometric slabs in vacuum, at 0 K, with the film strained to the substrate. Indices are on the axes of each space group's standard setting. Each crystal was relaxed beforehand in r²SCAN+rVV10 in VASP. The learned potential PET-MAD ranked its faces and endings, and with D3 chose the arrangement, and but for magnetic metals and some other magnets set the film's thinning and inner displacements and each slab's far face, which DFT holds as they are. r²SCAN+rVV10 in our DFT code (PAW, 480 eV, dipole correction) relaxed up to 6 Å on each side of the interface, and the same atoms of each slab alone, for up to three pairs of endings. The values are those of the pair with the highest work of separation less the cost of its two cuts, which is the potential's less what the bare slabs gain in DFT.", "check_against_measurements": {"summary": "The works were compared with published values for 30 pairs. The 6 pairs of solid elements, whose values rest on estimated surface energies, were 0.27 J/m² off (root mean square), but the 24 of a metal on a carbide, nitride or boride, mostly measured as liquid drops and then raised by 28% (the median by which the solid metals' calculated surface energies exceed their liquids' measured surface tensions), were 1.3 J/m² too high on average, and their differences hardly beat predicting none (1.15 against 1.26 J/m²). The work functions of 41 faces, nearly all of elements, were 0.31 eV off, and 0.11 eV too low on average. Works between other compounds, and the distance, are unchecked. About a fifth of the library was added after this comparison: most of its magnets, ordered alloys and semimetals, every crystal of over 24 atoms, and those with Pr, Nd or a noble gas.", "properties": {"work of separation": {"bar": "missed, with an error in a change of 1.18 J/m², against a bar of 0.45 and 1.44 for predicting no change", "least_change_taken_as_resolved": "1.45 J/m²"}, "contact potential": {"bar": "missed, with an error in a change of 0.41 eV, against a bar of 0.30 and 0.82 for predicting no change", "least_change_taken_as_resolved": "0.45 eV"}}}, "warnings": ["Nothing tests how far the two crystals would react in time, or whether this interface could be grown. Other faces, endings or oxygen contents can give very different values."], "caution": "Some of these results are doubtful; see the notes after them.", "substrate": {"formula": "Fe", "space_group": "Im-3m", "lattice_lengths_A": [2.855, 2.855, 2.855], "face": "(100)", "cells_in_the_ending": 1, "outer_planes_before_relaxing": "Fe, Fe at 1.4 Å, Fe at 2.9 Å", "bare_work_function_eV": 3.82}, "film": {"formula": "LaBi", "space_group": "Fm-3m", "lattice_lengths_A": [6.63, 6.63, 6.63], "face": "(100)", "cells_in_the_ending": 1, "outer_planes_before_relaxing": "LaBi, LaBi at 3.3 Å", "on_the_relaxed_bare_face": "each element's outermost atom lies at a depth of 0.0 Å for Bi and 0.2 Å for La", "note": "The lattice lengths are the unstrained crystal's, and the bare levels the strained film's.", "bare_work_function_eV": 3.76}, "fit": "2 cells of LaBi(100) on 5 of Fe(100), with [010] along [02-1], in 40.8 Å² and 61 atoms; the film is strained by −3.7% and −3.7% in the plane and +0.3% along its normal", "values": {"work_of_separation_J_per_m2": 1.53, "shortest_distance_across_A": 2.71, "contact_potential_eV": -0.06}, "standard_errors": {}, "definitions": {"work_of_separation_J_per_m2": "The energy to part the interface into two relaxed slabs, with the film still strained.", "shortest_distance_across_A": "The shortest distance between an atom of the substrate and one of the film.", "contact_potential_eV": "The film's work function less the substrate's, on the bare faces that join."}, "search": ["the learned potential PET-MAD, with D3's dispersion, relaxed 32 placings, and has a work of separation of 2.35 J/m² for this one", "LaBi ends, before relaxing and in one cell of its face, in LaBi, LaBi at 3.3 Å", "the potential has no spin, and was given Cr in place of Fe", "in the search, ferromagnetic Fe kept its bulk's structure throughout"], "other_endings": [], "bonding": "shortest distance across 2.71 Å (Bi–Fe, the film's atom first); contacts within 1.17 times their covalent radii and 0.7 Å of both atoms' shortest: Bi–Fe 12.3 per nm² at 2.71–2.93 Å, La–Fe 9.8 per nm² at 3.04–3.10 Å", "structure": {"cell_A": [[2.855, 5.71, 0.0], [-5.71, 2.855, 0.0], [0.0, 0.0, 38.4]], "symbols": "Fe Fe Fe Fe Fe Fe Fe Fe Fe Fe Fe Fe Fe Fe Fe Fe Fe Fe Fe Fe Fe Fe Fe Fe Fe Fe Fe Fe Fe Fe Fe Fe Fe Fe Fe Fe Fe Fe Fe Fe Fe Fe Fe Fe Fe La Bi La Bi La Bi La Bi La Bi La Bi La Bi La Bi", "substrate_atoms": 45, "positions_from_the_learned_potential_A": [[-2.86, 2.86, 7.31], [-1.43, 4.28, 8.74], [-2.86, 2.86, 10.17], [-1.43, 4.28, 11.6], [-2.86, 2.86, 13.02], [-1.43, 4.28, 14.45], [-2.86, 2.86, 15.88], [-1.43, 4.28, 17.31], [-2.86, 2.86, 18.73], [-2.86, 5.71, 7.31], [-1.43, 7.14, 8.74], [-2.86, 5.71, 10.17], [-1.43, 7.14, 11.6], [-2.86, 5.71, 13.02], [-1.43, 7.14, 14.45], [-2.86, 5.71, 15.88], [-1.43, 7.14, 17.31], [-2.86, 5.71, 18.73], [0.0, 0.0, 7.31], [-4.28, 4.28, 8.74], [0.0, 0.0, 10.17], [-4.28, 4.28, 11.6], [0.0, 0.0, 13.02], [-4.28, 4.28, 14.45], [0.0, 0.0, 15.88], [-4.28, 4.28, 17.31], [0.0, 0.0, 18.73], [0.0, 2.86, 7.31], [1.43, 4.28, 8.74], [0.0, 2.86, 10.17], [1.43, 4.28, 11.6], [0.0, 2.86, 13.02], [1.43, 4.28, 14.45], [0.0, 2.86, 15.88], [1.43, 4.28, 17.31], [0.0, 2.86, 18.73], [0.0, 5.71, 7.31], [-1.43, 1.43, 8.74], [0.0, 5.71, 10.17], [-1.43, 1.43, 11.6], [0.0, 5.71, 13.02], [-1.43, 1.43, 14.45], [0.0, 5.71, 15.88], [-1.43, 1.43, 17.31], [0.0, 5.71, 18.73], [0.75, 2.13, 30.95], [2.18, 4.98, 31.09], [-2.11, 3.55, 27.76], [0.74, 2.12, 27.72], [0.77, 2.09, 24.47], [-2.08, 3.55, 24.39], [-1.67, 3.57, 21.19], [-4.66, 4.58, 20.88], [-0.68, 6.41, 30.95], [-2.11, 3.55, 31.09], [2.17, 4.98, 27.76], [-0.68, 6.4, 27.72], [-0.73, 6.45, 24.46], [2.12, 4.98, 24.41], [1.67, 4.94, 21.21], [-1.06, 6.79, 20.88]], "relaxed_positions_A": [[-2.86, 2.86, 7.31], [-1.43, 4.28, 8.74], [-2.86, 2.86, 10.17], [-1.43, 4.28, 11.6], [-2.86, 2.86, 13.02], [-1.42, 4.28, 14.45], [-2.86, 2.83, 15.87], [-1.41, 4.21, 17.34], [-3.05, 2.79, 18.74], [-2.86, 5.71, 7.31], [-1.43, 7.14, 8.74], [-2.86, 5.71, 10.17], [-1.43, 7.14, 11.6], [-2.86, 5.71, 13.02], [-1.43, 7.13, 14.45], [-2.83, 5.7, 15.87], [-1.49, 7.12, 17.35], [-2.81, 5.5, 18.71], [0.0, 0.0, 7.31], [-4.28, 4.28, 8.74], [0.0, 0.0, 10.17], [-4.28, 4.28, 11.6], [0.0, 0.0, 13.02], [-4.28, 4.28, 14.43], [-0.02, 0.01, 15.87], [-4.28, 4.27, 17.24], [-0.04, 0.22, 18.71], [0.0, 2.86, 7.31], [1.43, 4.28, 8.74], [0.0, 2.86, 10.17], [1.43, 4.28, 11.6], [0.0, 2.86, 13.02], [1.43, 4.29, 14.45], [0.01, 2.87, 15.88], [1.51, 4.31, 17.34], [0.22, 2.9, 18.7], [0.0, 5.71, 7.31], [-1.43, 1.43, 8.74], [0.0, 5.71, 10.17], [-1.43, 1.43, 11.6], [0.0, 5.71, 13.02], [-1.43, 1.43, 14.45], [0.0, 5.71, 15.92], [-1.45, 1.49, 17.34], [0.01, 5.7, 18.77], [1.45, 1.51, 31.18], [2.88, 4.36, 31.32], [-1.41, 2.93, 27.99], [1.45, 1.5, 27.96], [1.44, 1.5, 24.65], [-1.41, 2.94, 24.64], [-1.4, 2.96, 21.32], [-4.28, 4.33, 20.92], [0.02, 5.79, 31.18], [-1.41, 2.93, 31.32], [2.87, 4.36, 27.99], [0.02, 5.78, 27.96], [0.02, 5.79, 24.68], [2.87, 4.36, 24.63], [2.85, 4.34, 21.31], [0.02, 5.82, 21.47]], "largest_force_eV_per_A": 0.079}, "notes_on_the_results": {"warnings": ["LaBi has few states at its Fermi level, which its faces, strain or doping can therefore move, and it's calculated without spin–orbit coupling."]}, "run_times": ["structure search with the learned potential PET-MAD and D3 (61 atoms): 75 s on 16 vCPUs (AMD EPYC).", "r²SCAN+rVV10 relaxation of a slab in our DFT code, 4 runs (16 to 61 atoms): 78 to 3,312 s each on 16 vCPUs (AMD EPYC, Intel Xeon).", "r²SCAN+rVV10 single point of a slab in our DFT code (61 atoms): 567 s on 60 vCPUs (Intel Xeon).", "r²SCAN+rVV10 single point of a slab in our DFT code, 2 runs (16 to 45 atoms): 70 to 334 s each on 16 vCPUs (Intel Xeon)."]}